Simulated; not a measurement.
{"formula": "CePt", "space_group": "Cmcm", "property": "relaxed structure and ground state", "method": {"name": "rVV10", "program": "VASP 6.6.1", "in_general": "The crystal is relaxed with density functional theory in VASP, a plane-wave PAW code, using rVV10, a nonlocal van der Waals functional, with spin. DFT starts from a learned potential's guess (PET-MAD or PET-OMat) where that lies near the starting structure, and from the starting structure too where the guess goes far. A few collinear magnetic orders are tried wherever a moment survives, and the relaxation keeps the starting symmetry unless such an order lowers it. All this is at 0 K, for perfectly ordered crystals, without zero-point energy, spin–orbit coupling or a Hubbard U. VASP gives the energies, forces and stresses, and our own optimiser moves the atoms and the cell, with the stress corrected for the finite cutoff.", "caveats": ["A partly filled f shell can have several states, which VASP didn't search, so this one may not be the lowest. We haven't tested this functional against measurements on such crystals."]}, "notes": ["Ce's 4f electrons are in the valence. Functionals often place such levels poorly, and we haven't tested rVV10 on them.", "A partly filled f shell can have several states, which VASP didn't search, so this one may not be the lowest. We haven't tested this functional against measurements on such crystals."], "caution": "Some of these results are doubtful; see the notes after them.", "values": {"volume_Å3_per_atom": 24.61, "density_g_per_cm3": 11.31, "formation_energy_eV_per_atom": -1.112, "band_gap_eV": 0.0, "magnetic_order": "ferromagnetic", "net_spin_moment_μB_per_formula_unit": 0.74, "largest_atomic_spin_moment_μB": 0.65}, "structure": {"cell": {"a": 3.903, "b": 11.243, "c": 4.488}, "sites": [["Ce", "4c", 0, 0.1364, 0.25], ["Pt", "4c", 0, 0.4045, 0.25]], "relaxed_in": "rVV10", "starting_structure": "a measured one from the Crystallography Open Database", "before_relaxation": {"space_group": "Cmcm", "cell": {"a": 3.884, "b": 10.845, "c": 4.516}, "sites": [["Ce", "4c", 0, 0.1362, 0.25], ["Pt", "4c", 0, 0.414, 0.25]]}}, "measured": ["Measured at an unlisted temperature: a = 3.884 Å, b = 10.845 Å and c = 4.516 Å (Blanco et al., Journal of Magnetism and Magnetic Materials 108, 51, 1992; COD 1539783). The relaxed volume is 3.5% larger. In the measured cell, the relaxed fractional coordinates put every atom within 0.11 Å of its measured place. One Pt atom's 2 nearest Pt in the measured crystal lie at a mean of 2.93 Å, and in the relaxed one the same atoms lie at a mean of 3.11 Å. Either the calculation or the measurement may be at fault, since published coordinates are often much less sure than the cell."], "notes_on_the_results": {"notes": ["Relaxed CePt: space group Cmcm, 4 atoms in the primitive cell, 24.61 Å³ per atom, 11.31 g/cm³", "Neighbours: Ce has 7 Pt (5 at 3.01 and 2 at 3.26 Å) and 8 Ce (2 at 3.80, 2 at 3.90 and 4 at 3.92 Å). Pt has 7 Ce (5 at 3.01 and 2 at 3.26 Å) and 2 Pt at 3.11 Å.", "Formation energy: −1.112 eV per atom, from fcc Ce (space group Fm-3m) and fcc Pt (space group Fm-3m).", "Magnetism: undecided, since the lowest states are too close to rank with confidence. One has opposed spins and no net moment, and the results here are for another, which is ferromagnetic, with a net moment of 0.74 μB per formula unit (μ₀M = 0.176 T). The moments within atomic spheres, whose radii are about 0.4 of each atom's shortest bond and so grow with it, are Ce 0.65 μB.", "This is the lowest state found from ten collinear starts. On the structure relaxed from parallel spins, rougher runs with fewer k-points give the states these energies in meV per Ce, by the share of Ce–Ce pairs that are opposed: parallel, 0; all at 3.80 Å, none at 3.92 Å and all at 5.96 Å, +3.7; half at 3.80 Å, 1/3 at 3.92 Å and none at 5.96 Å, +5.2; half at 3.80 Å, 1/3 at 3.92 Å and all at 5.96 Å, +6.0. With the full k-points, and relaxed only where that promised a gain, the best other state lies 4.9 meV per Ce higher. The list leaves out further states, from +8.6 up.", "Band gap (rVV10): none, so it is a metal. The density of states at the Fermi level, averaged over about 0.1 eV, is 3.17 per eV per atom. Its spin polarisation is 65%, in favour of the majority spin."]}, "run_times": {"this_calculation": ["VASP, rVV10 single point, 14 runs: from 40 s (4 atoms, 240 k-points, light settings) to 27 min (8 atoms, 120 k-points, spin-polarised, light settings) on 16 vCPUs, summing to 1.8 h.", "The learned potential PET-OMat, finite-difference Hessian to precondition DFT's relaxation, 2 runs (4 atoms): 10 to 11 s each on 4 vCPUs (AMD EPYC).", "VASP, rVV10 relaxation, 2 runs (4 atoms, spin-polarised, 4 steps): 3.6 min (200 k-points) and 15 min (1,152 k-points) on 16 vCPUs.", "VASP, rVV10 single point with band energies (4 atoms, 1,152 k-points, bands at 214 k-points, spin-polarised): 4.1 min on 16 vCPUs (AMD EPYC).", "Together these used 36 vCPU-hours."]}}